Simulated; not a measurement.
{"formula": "Bi3In4S10", "space_group": "P-1", "property": "point defect", "of": {"defect": "Se on S's site", "site": ["S", "2i", 0.3686, 0.5193, 0.8976]}, "method": {"name": "r²SCAN supercell at one k-point, searched from several starting structures in PBEsol, corrected for its size, and set against HSE06's band edges", "program": "VASP 6.6.1, with our DFT code for the band edges and the permittivity, and pydefect 0.10.1 for the correction"}, "notes": ["Charges from +2 to −2 were calculated, in a supercell of 136 atoms whose images lie 14.0 Å apart. There, at one mean-value k-point, away from Γ, VASP relaxed 18 defect structures with PBEsol, and then, with r²SCAN, the best at each charge that the defect held. A relaxation stops, often at its first step in the second functional, once it is predicted to gain under 4 meV more in the first or 8 meV in the second, and that gain is counted. One that runs out of steps may have up to 50 meV left. The size correction (after Kumagai and Oba) uses a static permittivity of 32 to 62 by axis. Of three sites it is on the one that is lowest at a charge of 0, by 0.14 and 0.23 eV in PBEsol. Its other charges were started only there, and on another site its levels may differ. Of the 40 sites that S has, only three were calculated.", "An electron that might trap itself beside it wasn't sought. Only the nearest neighbours are listed, so longer bonds may be left out.", "The remaining notes are on the crystal's structure and ground state.", "Without spin–orbit coupling, the gap in r²SCAN of a compound of Pb, Bi or Po can be far wider than the real one, as it is in PbTe and Bi₂Te₃.", "With spin–orbit coupling a gap in r²SCAN is usually too narrow, so it needn't be nearer the real one than the gap without."], "caution": "The crystal's structure or ground state is in some doubt; see the notes after the results.", "values": {"host_band_gap_eV": 1.58, "stable_charges": [2, 0], "transition_levels": [{"charges": "+2/0", "above_valence_band_eV": 0.62, "below_conduction_band_eV": 0.96}], "formation_energy_with_fermi_level_at_valence_band_top_eV": {"+2": -1.25, "+1": -0.34, "0": -0.01}, "formation_energy_with_fermi_level_in_mid_gap_eV": -0.01, "growth_for_these_energies": {"favours_the_defect": "most", "chemical_potentials_from_elements_at_0_K_eV": {"Se": -0.72, "S": -0.73}, "in_equilibrium_with": ["the phases into which the crystal would decompose, in its place", "solid In₂S₃ from the Materials Project", "solid BiInS₃ (structure by analogy)", "solid Bi₂Se₃ from the Materials Project"]}, "capture_of_a_carrier": {"charge_before": 1, "captures": "hole", "zero_phonon_line_eV": 0.91, "relaxation_energy_eV": 0.42, "mean_phonon_energy_meV": 14, "huang_rhys_factor": 30.6, "classical_barrier_to_nonradiative_capture_eV": 0.14, "emission_peak_if_radiative_eV": 0.49, "emission_width_at_300_K_eV": 0.35}}, "structure": {"cell": {"a": 7.705, "b": 11.677, "c": 17.923, "alpha": 82.18, "beta": 89.96, "gamma": 89.96}, "sites": [["Bi", "2i", 0.0764, 0.247, 0.1163], ["Bi", "2i", 0.1242, 0.4443, 0.8117], ["Bi", "2i", 0.1271, 0.3099, 0.3659], ["Bi", "2i", 0.3276, 0.751, 0.8837], ["Bi", "2i", 0.3748, 0.5397, 0.1894], ["Bi", "2i", 0.3763, 0.6893, 0.6342], ["In", "2i", 0.1254, 0.0892, 0.7618], ["In", "2i", 0.125, 0.4026, 0.5798], ["In", "2i", 0.1248, 0.957, 0.4153], ["In", "2i", 0.1286, 0.8754, 0.0598], ["In", "2i", 0.3745, 0.0435, 0.5842], ["In", "2i", 0.375, 0.5993, 0.4199], ["In", "2i", 0.3759, 0.9161, 0.2372], ["In", "2i", 0.3786, 0.1277, 0.9457], ["S", "2i", 0.1198, 0.2622, 0.9715], ["S", "2i", 0.1198, 0.4789, 0.1022], ["S", "2i", 0.1225, 0.0453, 0.2725], ["S", "2i", 0.1244, 0.6678, 0.7405], ["S", "2i", 0.1252, 0.1859, 0.6188], ["S", "2i", 0.125, 0.6173, 0.5235], ["S", "2i", 0.1253, 0.8974, 0.5603], ["S", "2i", 0.1249, 0.9797, 0.9133], ["S", "2i", 0.1261, 0.7807, 0.1971], ["S", "2i", 0.1268, 0.543, 0.3305], ["S", "2i", 0.3686, 0.5193, 0.8976], ["S", "2i", 0.3702, 0.7327, 0.0278], ["S", "2i", 0.3723, 0.9556, 0.7275], ["S", "2i", 0.3753, 0.1028, 0.4391], ["S", "2i", 0.3747, 0.2196, 0.8069], ["S", "2i", 0.3753, 0.3836, 0.4767], ["S", "2i", 0.3765, 0.0178, 0.0863], ["S", "2i", 0.3756, 0.3215, 0.257], ["S", "2i", 0.3763, 0.4563, 0.67], ["S", "2i", 0.3756, 0.8163, 0.3804]], "relaxed_in": "r²SCAN", "starting_structure": "a calculated one from the Materials Project"}, "ground_state": {"method": "r²SCAN", "program": "our DFT code", "energy_above_hull_meV_per_atom": 9, "magnetic_order": "none"}, "notes_on_the_results": {"notes": ["Aligned by the mean electrostatic potential, HSE06's valence-band top lies 0.24 eV below r²SCAN's, and its conduction-band bottom 0.06 eV above r²SCAN's, whose gap is 1.27 eV with the supercell's settings. These values leave out spin–orbit coupling, which narrows the ground state's gap by 0.28 eV. Unless it is said below, a deep level stays put while those edges move, so its depth changes by that edge's shift.", "The level (+2/0) takes more than one electron at once (negative U), and there the charge +1 lies 0.29 eV higher.", "At a charge of 0, it has 3 Bi at 2.78 to 2.80 Å, where S had 3 Bi at 2.66 to 2.70 Å. At a charge of +2, it has 3 Bi at 2.73 to 3.06 Å, where S had 3 Bi at 2.66 to 2.70 Å, and 2 Bi atoms have moved 0.7 Å away from the defect's site.", "These energies put the crystal 9 meV per atom above its competing phases of other formulas, which is within the functional's error, so it is taken as level with them, which narrows the chemical potentials' range or fixes them.", "At a charge of +1 the defect can capture a hole from the valence-band top, which frees 0.91 eV. The atoms then move, by 11.8 amu^½ Å in mass-weighted distance, and give 0.42 eV to phonons, so the emission peaks at 0.49 eV. Of that relaxation, 0.08 eV is the correction for the cell's size, mostly for the ions' polarisation beyond it. The motion and its forces are only those within the cell. By the forces that set off that motion, the phonons' mean energy is 14 meV, and so the Huang–Rhys factor is 31. That makes the band 0.18 eV wide at half its height in the cold, and 0.35 eV at 300 K. The two states' parabolas cross 0.14 eV up, which is the classical barrier to capture without light. Any error in HSE06's gap passes into these energies. This capture is at the level (+2/+1), 0.91 eV above the valence-band top and 0.67 eV below the conduction-band bottom. That isn't among the levels above, since the state at a charge of +1 misses being stable by 0.29 eV where it comes nearest. In that state, with one unpaired electron and 71% of the atoms' spin on two Bi, it has 3 Bi at 2.76 to 2.83 Å, where S had 3 Bi at 2.66 to 2.70 Å, and 2 Bi atoms have moved 0.7 to 0.9 Å off their sites. Stiff modes rule the phonons' mean energy, so the Huang–Rhys factor is a lower bound. In our tests in GaN, this method's emission peaks were 0.15 to 0.9 eV too low.", "With the Fermi level less than 0.62 eV above the valence-band top its energy is below zero, so it would form until it had pushed the Fermi level back. When neutral it costs about nothing, so it mixes freely with the host.", "The remaining notes are on the crystal's structure and ground state.", "The crystal's relaxation began in space group P1 with 68 atoms in the primitive cell, and ended within 0.03 Å of the higher symmetry of space group P-1.", "The ground state's band edges weren't searched for again with spin–orbit coupling, so its gap with that may be too wide."], "on_the_method": {"known_error": "This sort of defect wasn't checked systematically, but donors' levels deeper than 0.1 eV were 0.4 eV from measured ones on average, and anion vacancies' 0.6 eV; formation energies were 0.5 eV off for Schottky and Frenkel pairs, nearly all in halides, and a like calculation of neutral oxygen vacancies was 0.8 eV off."}}, "run_times": {"this_property": ["Our DFT code, r²SCAN single point, 2 runs (68 atoms): 26 s (8 k-points) and 80 s (30 k-points) on 16 vCPUs (Intel Xeon).", "Our DFT code, HSE06 single point with band energies (68 atoms, 4 k-points, bands at 3 k-points): 3.8 h on 32 vCPUs (Intel Xeon).", "Our DFT code, r²SCAN single point with band energies (68 atoms, 18 k-points, bands at 4 k-points): 94 s on 16 vCPUs (Intel Xeon).", "Our DFT code, r²SCAN DFPT Γ-point phonons, permittivity and Born charges with their ground state (68 atoms, 12 k-points, further k-points of its own for the field's response): 79 min on 16 vCPUs (Intel Xeon).", "pydefect, finite-size charge corrections, 31 runs: 2 to 6 s each on 4 vCPUs, summing to 87 s.", "Its runs, timed or not, include those on the perfect crystal, and any on an element, but not those behind its hull of competing phases."]}}